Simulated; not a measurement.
{"formula": "MnFe5Al4", "space_group": "Pmm2", "property": "plasma frequency and Fermi velocity", "method": {"name": "r²SCAN", "program": "The DFT code and BoltzTraP2 26.3.1", "known_error": "In our tests on 28 metals, its plasma frequencies missed the measured ones by 13% in the median and were mostly too high, most of all in the magnets Fe and FeSn, at 1.7 and 2.6 times the measured."}, "notes": ["BoltzTraP2 interpolated the bands from 936 irreducible k-points. The sums over the Fermi surface are at 300 K, without spin–orbit coupling. The plasma frequency is Drude's, unscreened. All electrons are taken to have one mean free path λ, which isn't calculated. Correlations that make electrons heavier are left out.", "These are the figures of the magnetic order that is given, and can change much with that order.", "The remaining notes are on the crystal's structure and ground state.", "r²SCAN puts the magnetic metals Cr, Fe and Co too low in energy beside many of their compounds, so one that has been made can seem unstable, most of all where that element is among its competing phases.", "r²SCAN can give a metal moments that are too large, or that the real one lacks, and can choose the wrong order."], "caution": "The crystal's structure or ground state is in some doubt; see the notes after the results.", "values": {"plasma_frequency_eV": 1.9, "rms_fermi_velocity_1e5_m_per_s": 1.89, "resistivity_times_mean_free_path_1e-16_ohm_m2": 29.1, "lowest_plasma_frequency_eV": 1.55, "highest_plasma_frequency_eV": 2.34, "resistivity_times_mean_free_path_along_best_axis_1e-16_ohm_m2": 20.5, "resistivity_times_mean_free_path_along_worst_axis_1e-16_ohm_m2": 45.4}, "structure": {"cell": {"a": 2.622, "b": 13.083, "c": 3.736}, "sites": [["Mn", "1a", 0, 0, 0], ["Fe", "1d", 0.5, 0.5, 0.4953], ["Fe", "2h", 0.5, 0.1012, 0.4947], ["Fe", "2h", 0.5, 0.3004, 0.4968], ["Al", "2g", 0, 0.1976, 0.997], ["Al", "2g", 0, 0.3993, 0.9954]], "relaxed_in": "r²SCAN", "starting_structure": "a calculated one from the Alexandria database"}, "ground_state": {"method": "r²SCAN", "program": "dft", "energy_above_hull_meV_per_atom": 81, "magnetic_order": "antiferromagnetic"}, "notes_on_the_results": {"notes": ["The plasma frequency is 2.34 eV along a, 1.70 along c and 1.55 along b, with a root mean square of 1.90.", "The resistivity times λ is 20.5 × 10⁻¹⁶ Ω m² along a, 30.8 along c and 45.4 along b, with a harmonic mean of 29.1.", "The remaining notes are on the crystal's structure and ground state.", "The crystal's structure is within 0.1 Å of space group Pmmm.", "The crystal's relaxation began in space group P4/mmm with 10 atoms in the primitive cell, and didn't keep that symmetry.", "Against the structure on which the magnetic orders were first compared, the lowest one's relaxation strains the crystal by up to 19.6% and shifts atoms by up to 0.09 Å."]}, "run_times": {"this_property": ["r²SCAN single point with band energies, 9 runs (20 atoms, 360 k-points, spin-polarised): from 34 s (bands at 66 k-points) to 1.8 min (bands at 375 k-points) on 16 vCPUs (AMD EPYC), summing to 12 min.", "BoltzTraP2, band interpolation and Boltzmann transport, 4 runs (20 atoms): from 4 s (18 bands, 66 irreducible k-points) to 9 s (20 bands, 936 irreducible k-points) on 4 vCPUs (AMD EPYC), summing to 24 s.", "Together these used 3.2 vCPU-hours."]}}